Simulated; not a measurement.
{"formula": "Na3Ti2VSe6", "space_group": "C2/m", "property": "orbital make-up of the electronic states", "method": {"name": "r²SCAN, with Löwdin's projections of the states", "program": "our DFT code", "known_error": "In our tests on 61 crystals, our DFT code and VASP agreed within 0.05 eV on a centre and 1 point on a share nine times in ten, but another choice of orbitals often changes a share by 10 to 60% of itself, and typically moves a centre by 0.1 eV, or by 0.3 for an early metal's d and 0.7 for a metal's p."}, "notes": ["Our DFT code projects the states on free atoms' orbitals, made orthogonal by Löwdin's method, and our own script averages over energy, so counts and shares are approximate.", "A shell's centre is the mean energy of the middle 80% of its filled states, over all its element's atoms, and its marks are the means around their 10% and 90% points. Its count includes its share of the bonds, so a formally empty shell has one too.", "Energies are from the valence-band top, and states are counted down to −17 eV. A shell may have gaps between its marks, so its centre is a mean and needn't be a level. Weight in a distant band can pull a mark far out, and the centre too.", "The shares of the highest filled and the lowest empty state are means over any states that are degenerate with them. Those within 0.3 eV can differ, since a flatter band nearby can outweigh that state.", "The rest of the states lies in shells that aren't named, such as most elements' outer s, or in no orbital, as between the atoms. Most metals' empty p shells aren't projected on, so their neighbours' counts and shares take in part of that weight.", "These states are calculated without spin–orbit coupling, which would split Se 4p.", "The remaining notes are on the crystal's structure and ground state.", "r²SCAN can choose the wrong magnetic order, or give one to a crystal that really has none."], "caution": "The crystal's structure or ground state is in some doubt; see the notes after the results.", "values": {"filled_shells": {"Ti 3d": {"electrons_per_atom": 2.6, "centre_eV": -2.84, "lower_mark_eV": null, "upper_mark_eV": -0.5}, "V 3d": {"electrons_per_atom": 3.7, "centre_eV": -1.41, "lower_mark_eV": -4.1, "upper_mark_eV": -0.3}, "Se 4p": {"electrons_per_atom": 4.9, "centre_eV": -3.35, "lower_mark_eV": -4.9, "upper_mark_eV": -1.8}}, "shares_within_0.3_eV_of_the_valence_band_top_percent": {"V 3d": 49, "Ti 3d": 32, "Se 4p": 17, "the rest": 2}, "shares_within_0.3_eV_of_the_conduction_band_bottom_percent": {"Ti 3d": 78, "Se 4p": 10, "V 3d": 9, "the rest": 4}, "shares_of_the_highest_filled_state_percent": {"V 3d": 59, "Ti 3d": 22, "Se 4p": 18, "the rest": 1}, "shares_of_the_lowest_empty_state_percent": {"Ti 3d": 92, "Se 4p": 5, "the rest": 3}, "other_spins_edge_below_the_valence_band_top_eV": 0.8, "other_spins_edge_above_the_conduction_band_bottom_eV": 0.2, "top_and_bottom_have_opposite_spins": false}, "structure": {"cell": {"a": 6.467, "b": 11.383, "c": 7.232, "beta": 107.41}, "sites": [["Na", "2a", 0, 0, 0], ["Na", "4g", 0, 0.3277, 0], ["Ti", "4h", 0, 0.1518, 0.5], ["V", "2d", 0, 0.5, 0.5], ["Se", "4i", 0.2437, 0, 0.7238], ["Se", "8j", 0.2366, 0.3308, 0.7062]], "relaxed_in": "r²SCAN", "starting_structure": "a calculated one from the Alexandria database"}, "ground_state": {"method": "r²SCAN", "program": "our DFT code", "energy_above_hull_meV_per_atom": 0, "magnetic_order": "ferromagnetic", "kind_of_order_is_decided_in_this_method": false}, "notes_on_the_results": {"notes": ["Part of Ti 3d lies far down, among the s bands, which pull its lower mark down to −6.6 eV, so that isn't given as a value.", "The remaining notes are on the crystal's structure and ground state.", "The magnetic order is undecided, since the lowest states are too close to rank with confidence.", "The gap depends on the order: in r²SCAN and on the same k-points, another state, with opposed spins and no net moment, has a gap that is 0.11 eV wider.", "Calculated moments can open a gap as narrow as this crystal's in one that is really a metal, as r²SCAN's do in TaSe₂, though a real gap may also be wider."]}, "run_times": {"this_property": ["Our DFT code, r²SCAN single point with density of states (12 atoms, 180 k-points, 800-point k-mesh for the density of states, spin-polarised): 77 s on 16 vCPUs (Intel Xeon)."]}}